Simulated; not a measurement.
{"formula": "C12H11ClN4O2Pd", "space_group": "C2/m", "property": "orbital make-up of the electronic states", "method": {"name": "r²SCAN+rVV10, with Löwdin's projections of the states", "program": "our DFT code", "known_error": "In our tests on 61 crystals, our DFT code and VASP agreed within 0.05 eV on a centre and 1 point on a share nine times in ten, but another choice of orbitals often changes a share by 10 to 60% of itself, and typically moves a centre by 0.1 eV, or by 0.3 for an early metal's d and 0.7 for a metal's p."}, "notes": ["Our DFT code projects the states on free atoms' orbitals, made orthogonal by Löwdin's method, and our own script averages over energy, so counts and shares are approximate.", "A shell's centre is the mean energy of the middle 80% of its filled states, over all its element's atoms, and its marks are the means around their 10% and 90% points. Its count includes its share of the bonds, so a formally empty shell has one too.", "What a shell has below the lowest energy that is counted, as in the 2s bands of N, O and F, is left out, so its count can be short.", "Energies are from the valence-band top, and states are counted down to −12 eV. A shell may have gaps between its marks, so its centre is a mean and needn't be a level. Weight in a distant band can pull a mark far out, and the centre too.", "The shares of the highest filled and the lowest empty state are means over any states that are degenerate with them. Those within 0.3 eV can differ, since a flatter band nearby can outweigh that state.", "The rest of the states lies in shells that aren't named, such as most elements' outer s, or in no orbital, as between the atoms. Most metals' empty p shells aren't projected on, so their neighbours' counts and shares take in part of that weight."], "caution": "The crystal's structure or ground state is in some doubt; see the notes after the results.", "values": {"filled_shells": {"Pd 4d": {"electrons_per_atom": 8.7, "centre_eV": -2.65, "lower_mark_eV": -6.2, "upper_mark_eV": -1.0}, "C 2p": {"electrons_per_atom": 2.5, "centre_eV": -5.67, "lower_mark_eV": -9.2, "upper_mark_eV": -2.2}, "O 2p": {"electrons_per_atom": 4.4, "centre_eV": -4.92, "lower_mark_eV": -9.5, "upper_mark_eV": -1.6}, "N 2p": {"electrons_per_atom": 3.1, "centre_eV": -6.24, "lower_mark_eV": -9.8, "upper_mark_eV": -2.4}, "H 1s": {"electrons_per_atom": 0.6, "centre_eV": -6.76, "lower_mark_eV": -10.0, "upper_mark_eV": -4.1}, "Cl 3p": {"electrons_per_atom": 5.8, "centre_eV": -1.03, "lower_mark_eV": -1.9, "upper_mark_eV": -0.5}}, "shares_within_0.3_eV_of_the_valence_band_top_percent": {"Pd 4d": 45, "Cl 3p": 39, "N 2p": 7, "C 2p": 1, "O 2p": 1, "H 1s": 1, "the rest": 7}, "shares_within_0.3_eV_of_the_conduction_band_bottom_percent": {"C 2p": 52, "N 2p": 33, "O 2p": 6, "Cl 3p": 2, "Pd 4d": 1, "the rest": 5}, "shares_of_the_highest_filled_state_percent": {"Pd 4d": 44, "Cl 3p": 40, "N 2p": 6, "C 2p": 1, "O 2p": 1, "H 1s": 1, "the rest": 7}, "shares_of_the_lowest_empty_state_percent": {"C 2p": 53, "N 2p": 33, "O 2p": 5, "Cl 3p": 1, "Pd 4d": 1, "the rest": 6}}, "structure": {"cell": {"a": 13.979, "b": 12.274, "c": 7.871, "beta": 113.17}, "sites": [["Pd", "4i", 0.0904, 0, 0.4078], ["C", "8j", 0.013, 0.332, 0.2874], ["C", "8j", 0.0551, 0.2304, 0.3541], ["C", "8j", 0.0746, 0.1432, 0.8892], ["C", "8j", 0.0766, 0.3376, 0.8729], ["C", "8j", 0.1203, 0.2416, 0.9631], ["C", "8j", 0.1462, 0.2183, 0.5218], ["O", "8j", 0.2435, 0.4023, 0.2793], ["N", "8j", 0.0106, 0.1362, 0.2666], ["N", "8j", 0.1747, 0.1187, 0.5708], ["H", "4i", 0.2613, 0, 0.7274], ["H", "8j", 0.0513, 0.4036, 0.3649], ["H", "8j", 0.1098, 0.069, 0.9601], ["H", "8j", 0.1133, 0.4149, 0.9255], ["H", "8j", 0.1892, 0.2416, 0.0896], ["H", "8j", 0.1875, 0.2882, 0.6028], ["Cl", "4i", 0.2704, 0, 0.2783]], "relaxed_in": "r²SCAN+rVV10", "starting_structure": "a measured one from the Crystallography Open Database"}, "ground_state": {"method": "r²SCAN+rVV10", "program": "our DFT code", "energy_above_hull_meV_per_atom": 333, "magnetic_order": "none"}, "notes_on_the_results": {"notes": ["The remaining notes are on the crystal's structure and ground state.", "In our tests on crystals of molecules, so narrow a gap in r²SCAN+rVV10 was typically 25 to 40% narrower than HSE06's."]}, "run_times": {"this_property": ["Our DFT code, r²SCAN+rVV10 single point with density of states (62 atoms, 36 k-points, 392-point k-mesh for the density of states): 3.0 min on 16 vCPUs (Intel Xeon)."]}}